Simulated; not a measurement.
{"formula": "Cs3TlW2S8", "space_group": "P-3m1", "property": "effective masses", "method": {"name": "r²SCAN+rVV10 without spin–orbit coupling or phonons, as the bare bands' conductivity masses, averaged over each edge's carriers at 300 K", "program": "The DFT code and BoltzTraP2 26.3.1", "known_error": "Without spin–orbit coupling, masses in compounds of Tl, Pb, Bi, Po or At can be far off, and in our tests on two lead chalcogenides were about four times the measured ones or more."}, "notes": ["A carrier's mass is the harmonic mean over directions.", "The distance to the next band is the least at one k-point, among the states within 0.1 eV of the edge.", "Spin–orbit coupling on its heavy atoms can change the masses markedly.", "The remaining notes are on the crystal's structure and ground state.", "The gap in r²SCAN+rVV10 is typically 20 to 30% too narrow, by our tests.", "With spin–orbit coupling a gap in r²SCAN+rVV10 is usually too narrow, so it needn't be nearer the real one than the gap without."], "caution": "Some of these results are doubtful; see the notes after them.", "values": {"electron_mass_mₑ": 1.4, "electron_masses_by_direction_mₑ": {"in the ab plane": 1.2, "along c": 2.1}, "electron_density_of_states_mass_mₑ": 3.0, "effective_density_of_conduction_states_at_300_K_per_cm3": 1.3e+20, "conduction_bottom_at": "L", "distance_to_the_next_conduction_band_eV": 0.01, "hole_mass_mₑ": 1.8, "hole_masses_by_direction_mₑ": {"in the ab plane": 1.3, "along c": 22}, "hole_density_of_states_mass_mₑ": 3.5, "effective_density_of_valence_states_at_300_K_per_cm3": 1.7e+20, "valence_top_at": "K", "distance_to_the_next_valence_band_eV": 0.08}, "structure": {"cell": {"a": 7.321, "c": 9.94}, "sites": [["Cs", "1a", 0, 0, 0], ["Cs", "2d", "1/3", "2/3", 0.3602], ["Tl", "1b", 0, 0, 0.5], ["W", "2d", "1/3", "2/3", 0.7902], ["S", "2d", "1/3", "2/3", 1.0079], ["S", "6i", 0.1707, 0.8293, 0.7135]], "relaxed_in": "r²SCAN+rVV10", "starting_structure": "a calculated one from the Alexandria database"}, "ground_state": {"method": "r²SCAN+rVV10", "program": "dft", "energy_above_hull_meV_per_atom": 47, "magnetic_order": "none"}, "notes_on_the_results": {"notes": ["With spin–orbit coupling the conduction bottom is at H, so the electrons' masses may differ from these."]}, "run_times": {"this_property": ["r²SCAN+rVV10 single point with band energies, 5 runs (14 atoms, 36 k-points): from 7 s (bands at 24 k-points) to 36 s (bands at 320 k-points) on 16 vCPUs (Intel Xeon), summing to 1.9 min.", "r²SCAN+rVV10 single point with band energies (14 atoms, 36 k-points, bands at 7 k-points): 12 s on 4 vCPUs (Intel Xeon).", "BoltzTraP2, band interpolation and Boltzmann transport (14 atoms, 10 bands, 390 irreducible k-points): 17 s on 4 vCPUs (AMD EPYC).", "Together these used 33 vCPU-minutes."]}}